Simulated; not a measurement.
{"formula": "LaB3O6", "space_group": "C2/c", "property": "point defect", "of": {"defect": "B vacancy", "site": ["B", "4e", 0, 0.7784, 0.25]}, "method": {"name": "HSE06 supercell at one k-point, with the atoms held where r²SCAN left them after a search in PBEsol, and corrected for its size", "program": "VASP 6.6.1, with our DFT code for the band gap and the permittivities, and pydefect 0.10.1 for the correction", "known_error": "This sort of defect wasn't checked systematically, but donors' levels deeper than 0.1 eV were 0.3 eV from measured ones on average, and anion vacancies' 0.5 eV; it binds localised holes less deeply than our study in r²SCAN, by up to 2 eV in the widest gaps."}, "notes": ["At a charge of −1 or above, the vacancy's holes can bond the anions around it in many ways. So further starting structures brought those anions together, or moved one towards the empty site. The most promising new structures, if any, were also relaxed in r²SCAN, and count where it finds them clearly lower. A still lower one isn't ruled out. Much of the conduction-band bottom lies on La, whose 4f levels r²SCAN misplaces, so the defect's levels are less sure than usual.", "Only the nearest neighbours are listed, so longer bonds may be left out.", "The remaining notes are on the crystal's structure and ground state.", "The gap in r²SCAN is typically 20 to 30% too narrow, by our tests."], "caution": "Some of these results are doubtful; see the notes after them.", "values": {"host_band_gap_eV": 7.39, "stable_charges": [3, 1, -1, -3], "further_charges_may_be_stable": true, "transition_levels": [{"charges": "+3/+1", "above_valence_band_eV": 0.65, "below_conduction_band_eV": 6.74}, {"charges": "+1/-1", "above_valence_band_eV": 1.76, "below_conduction_band_eV": 5.63}, {"charges": "-1/-3", "above_valence_band_eV": 2.39, "below_conduction_band_eV": 5.0}]}, "structure": {"cell": {"a": 9.943, "b": 8.177, "c": 6.515, "beta": 127.09}, "sites": [["La", "4e", 0, 0.1994, 0.25], ["B", "4e", 0, 0.7784, 0.25], ["B", "8f", 0.2264, 0.4304, 0.08], ["O", "8f", 0.1029, 0.3123, 0.9893], ["O", "8f", 0.1062, 0.1142, 0.7163], ["O", "8f", 0.2012, 0.4162, 0.4957]], "relaxed_in": "r²SCAN", "starting_structure": "a measured one from the Crystallography Open Database"}, "ground_state": {"method": "r²SCAN", "program": "our DFT code", "energy_above_hull_meV_per_atom": 7, "magnetic_order": "none"}, "notes_on_the_results": {"notes": ["Charges from +3 to −3 were calculated, in a supercell of 80 atoms whose images lie 9.9 Å apart. There, at one mean-value k-point, away from Γ, VASP relaxed 46 defect structures with PBEsol, and then, with r²SCAN, the best at each charge that the defect held. A relaxation stops, often at its first step in the second functional, once it is predicted to gain under 4 meV more in the first or 8 meV in the second, and that gain is counted. One that runs out of steps may have up to 50 meV left. The size correction (after Kumagai and Oba) uses a static permittivity of 8.1 to 9.5 by axis. Of two sites it is on the one that is lowest at a charge of −3, by 0.47 eV in PBEsol. Its other charges were started only there, and on another site its levels may differ.", "VASP then ran HSE06 on seven of the defect's structures and on the perfect cell, with the atoms held. Those are the states that were stable in r²SCAN or might become so, and the hybrid hasn't tested any other charge. The valence-band top is the perfect cell's highest level, moved by r²SCAN's step from its k-point to the true top, and the gap of 7.4 eV is HSE06's by our DFT code.", "As the Fermi level rises through the gap, the defect's charge goes from +3 to +1, then −1, then −3. (+3/+1) lies 0.65 eV above the valence-band top and 6.74 eV below the conduction-band bottom. It takes more than one electron at once (negative U), and there the charge +2 lies 0.20 eV higher. (+1/−1) lies 1.76 eV above the valence-band top and 5.63 eV below the conduction-band bottom. It takes more than one electron at once (negative U), and there the charge 0 lies 0.30 eV higher. (−1/−3) lies 2.39 eV above the valence-band top and 5.00 eV below the conduction-band bottom. It takes more than one electron at once, but there the charge −2 lies 0.04 eV higher, so near that a negative U isn't shown.", "Counting from the valence-band top, the study from r²SCAN's energies, in the same gap, has (+3/+2) at 0.56 eV; (+2/+1) at 0.66 eV; (+1/−2) unsettled at 1.65 eV; (−2/−3) at 3.09 eV. That study's energy at a charge of −2 isn't plain r²SCAN's, whose self-interaction tends to spread a carrier. The trapped hole's energy is taken from its orbital, as calculated in the same structure without that carrier.", "At a charge of −3, one O atom nearby moves 1.0 Å, and then has 2 B at 1.52 Å, while 3 other O atoms move 0.5 to 0.7 Å. At a charge of −1, one O atom nearby moves 1.7 Å, and then has 1 B at 1.43 Å and 1 O at 1.47 Å. At a charge of +1, one O atom nearby moves 1.7 Å, into the empty site, and then has 2 O at 1.43 to 1.51 Å, while 2 other O atoms move 0.9 to 1.0 Å. At a charge of +3, one O atom nearby moves 1.4 Å, into the empty site, and then has 2 O at 1.43 Å, while 3 other O atoms move 0.9 to 1.4 Å, and 4 atoms have between them formed 3 O–O bonds of 1.44 Å.", "At a charge of +2, HSE06 leaves a force of 1.2 eV/Å, net of any in the perfect cell, on an atom of a localised state that misses being stable by 0.20 eV, so that state might gain up to some tenths of an eV by relaxing. With self-interaction taken out, the study in r²SCAN traps a hole 3.09 eV from the valence-band top, at a charge of −2. Methods can differ by half an eV or more on such a carrier, even on one structure.", "In the study in r²SCAN, the last hole at a charge of +3 is bound hardly more deeply, if at all, than one that traps itself in the perfect crystal, which gains 0.64 eV with its self-interaction avoided. So it may belong or pass to the host, and that charge may not be stable. HSE06 often makes so wide a gap too narrow, by a few tenths of an eV or, in the widest, by over 2 eV, so levels may lie further from one edge or both than is given, and one just inside the true gap may be missed.", "Another form of this crystal is 5 meV per atom lower, so this one may be unstable to a distortion that this supercell can't hold."]}, "run_times": {"this_property": ["Our DFT code, r²SCAN single point (20 atoms, 48 k-points): 12 s on 4 vCPUs (AMD EPYC).", "Our DFT code, HSE06 single point with band energies (20 atoms, 3×3×3 k-mesh, bands at 2 k-points): 50 s on 16 vCPUs (AMD EPYC).", "Our DFT code, r²SCAN single point with band energies (20 atoms, 100 k-points, bands at 4 k-points): 13 s on 4 vCPUs (AMD EPYC).", "Our DFT code, r²SCAN DFPT Γ-point phonons, permittivity and Born charges with their ground state (20 atoms, 48 k-points, further k-points of its own for the field's response): 25 s on 16 vCPUs (AMD EPYC).", "pydefect, finite-size charge corrections, 69 runs: 2 to 8 s each on 4 vCPUs, summing to 3.5 min.", "Its runs, timed or not, include those on the perfect crystal, and the semilocal search for the defect's structures."]}}